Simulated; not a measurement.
{"formula": "Se", "space_group": "P3_221", "property": "the electronic and static permittivities, Born charges and optical vibrations at Γ", "method": {"name": "the dielectric response, starting from the crystal as relaxed in B3LYP", "program": "our DFT code", "run_in": "B3LYP", "by_quantity": ["birefringence: B3LYP, of the electrons alone, at long wavelengths; in size", "refractive index: B3LYP, of the electrons alone, at long wavelengths"], "in_general": "Perturbation theory gives the electronic permittivity and, except in most magnets, the Born charges. Where it can't take the ground state's functional, another stands in. Harmonic vibrations give the ions' part. Against measurements, r²SCAN's electronic permittivity was typically 5% off (HSE06's 2%), at worst 31% high or 66% low, and the top frequency 3%. Across 120 crystals, r²SCAN's static permittivity was typically 4% off below 20, and 21% above. Our DFT code gives the electrons' response and force constants. A repeat uses VASP. Our own scripts take slopes where runs give only forces or Berry phases, impose symmetry and sum rules, find the modes, and apply Gonze and Lee's formulas."}, "caution": "Some of these results are doubtful; see the notes after them.", "structure": {"cell": {"a": 5.389, "c": 4.958}, "sites": [["Se", "3a", 0.1817, 0, "2/3"]], "relaxed_in": "B3LYP", "starting_structure": "a measured one from the Crystallography Open Database"}, "values": {"electronic_permittivity": 4.18, "static_permittivity": 4.2, "refractive_index": 2.044, "birefringence": 0.869, "lowest_optical_vibration_at_Γ_in_cm⁻¹": 42, "highest_vibration_at_Γ_without_the_longitudinal_shift_in_cm⁻¹": 269, "highest_vibration_at_Γ_with_the_longitudinal_shift_in_cm⁻¹": 269}, "notes_on_the_results": {"notes": ["Our DFT code calculated the response to a field and the vibrations at Γ by perturbation theory in B3LYP, for the relaxed crystal. The field's k-mesh was a little too coarse. So the response is corrected by two thirds of the change that r²SCAN shows from that mesh to a converged one, since HSE06's electronic permittivity changed by about that share in our tests. Uncorrected, its mean is 4.11.", "Electronic permittivity ε∞, with the ions held: 2.93 in the plane of a and b and 6.66 along c, with a mean of 4.18. Well below the gap and above the vibrations, the mean gives a refractive index of 2.044, and the birefringence is 0.869, with the higher index for a field along c.", "Born charges in e, as means over directions: Se 0.00 (principal values −0.18, −0.02 and +0.20).", "Static permittivity, with the ions free and the cell held: 2.95 in the plane of a and b and 6.74 along c, with a mean of 4.21.", "Optical vibrations at Γ, without the longitudinal shift, in cm⁻¹: 42*, 118* (×2), 242* (×2), 269. Those marked * are infrared-active. With the field that a long polar wave brings, the polar vibrations reach 242 cm⁻¹ at most, so the highest frequency is still the 269 of one that isn't polar."], "on_the_method": {"caveats": ["Our DFT code calculated the response to a field and the vibrations at Γ by perturbation theory in B3LYP, for the relaxed crystal. The field's k-mesh was a little too coarse. So the response is corrected by two thirds of the change that r²SCAN shows from that mesh to a converged one, since HSE06's electronic permittivity changed by about that share in our tests.", "Its layers, chains or molecules are all but unbound in this functional, so its volume probably depends on where the relaxation stopped."]}}, "run_times": {"this_calculation": ["Our DFT code, B3LYP DFPT Γ-point phonons with their ground state (3 atoms, 150 k-points): 3.0 min on 32 vCPUs (Intel Xeon).", "Our DFT code, B3LYP single point (3 atoms, 48 k-points): 7 s on 16 vCPUs (AMD EPYC).", "Our DFT code, B3LYP DFPT permittivity and Born charges with their ground state (3 atoms, 48 k-points): 2.4 min on 16 vCPUs (Intel Xeon).", "Our DFT code, r²SCAN DFPT permittivity and Born charges with their ground state, 2 runs (3 atoms): 37 s (48 k-points) and 4.0 min (150 k-points, 8×8×8 k-mesh for the field's response in a reduced basis) on 4 vCPUs (Intel Xeon).", "Together these used 2.6 vCPU-hours."]}}